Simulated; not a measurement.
{"formula": "ErPdP", "space_group": "Pnma", "property": "plasma frequency and Fermi velocity", "method": {"name": "r²SCAN", "program": "Our DFT code and BoltzTraP2 26.3.1", "known_error": "In our tests on 28 metals, its plasma frequencies missed the measured ones by 13% in the median and were mostly too high, most of all in the magnets Fe and FeSn, at 1.7 and 2.6 times the measured."}, "notes": ["BoltzTraP2 interpolated the bands from 8232 irreducible k-points. The sums over the Fermi surface are at 300 K, without spin–orbit coupling. The plasma frequency is Drude's, unscreened. All electrons are taken to have one mean free path λ, which isn't calculated. Correlations that make electrons heavier are left out.", "The remaining notes are on the crystal's structure and ground state.", "Er is calculated as trivalent, with its 4f electrons held in the core, so their moment and levels are left out. Its PAW file is pslibrary's, regenerated with an added f projector that was set by agreement with VASP."], "caution": "Some of these results are doubtful; see the notes after them.", "values": {"plasma_frequency_eV": 0.51, "rms_fermi_velocity_1e5_m_per_s": 3.42, "resistivity_times_mean_free_path_1e-16_ohm_m2": 720, "lowest_plasma_frequency_eV": 0.3, "highest_plasma_frequency_eV": 0.71, "resistivity_times_mean_free_path_along_best_axis_1e-16_ohm_m2": 397, "resistivity_times_mean_free_path_along_worst_axis_1e-16_ohm_m2": null}, "structure": {"cell": {"a": 6.867, "b": 3.965, "c": 7.685}, "sites": [["Er", "4c", 0.032, 0.25, 0.1887], ["Pd", "4c", 0.1484, 0.25, 0.5616], ["P", "4c", 0.2475, 0.25, 0.8773]], "relaxed_in": "r²SCAN", "starting_structure": "a calculated one from the Materials Project"}, "ground_state": {"method": "r²SCAN", "program": "our DFT code", "energy_above_hull_meV_per_atom": 0, "magnetic_order_without_4f_moments": "none"}, "notes_on_the_results": {"notes": ["The plasma frequency is 0.71 eV along b, 0.44 along c and 0.30 along a, with a root mean square of 0.51. On their own k-mesh, these sums have 0.015 states per eV and atom at the Fermi level.", "The resistivity times λ is 397 × 10⁻¹⁶ Ω m² along b, 934 along c and 1700 along a, with a harmonic mean of 720. A product of over 999 isn't given as a value, since it is only rough, and the k-mesh's noise can make it far too low.", "In this method it has few carriers, whose number rests on a slight overlap of the bands, so these figures are only rough.", "The remaining notes are on the crystal's structure and ground state.", "Learned potentials relaxed some other structures of this formula and put them higher, and DFT didn't calculate them, so one may still be lower.", "The ground state's bands, in r²SCAN, touch or overlap only slightly, and that functional can close a real gap."]}, "run_times": {"this_property": ["Our DFT code, r²SCAN single point with band energies, 19 runs (12 atoms, 108 k-points): from 8 s (bands at 75 k-points) to 42 s (bands at 1,176 k-points) on 16 vCPUs (AMD EPYC), summing to 7.8 min.", "BoltzTraP2, band interpolation and Boltzmann transport, 5 runs (12 atoms): from 3 s (3 bands, 75 irreducible k-points) to 52 s (4 bands, 2,970 irreducible k-points) on 4 vCPUs (AMD EPYC), summing to 68 s.", "BoltzTraP2, band interpolation and Boltzmann transport (12 atoms, 4 bands, 8,232 irreducible k-points): 5.2 min on 32 vCPUs (AMD EPYC).", "Together these used 4.9 vCPU-hours."]}}